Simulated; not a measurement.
{"formula": "Sc5Sb3S", "space_group": "P6_3/mcm", "property": "phonon-limited electrical resistivity", "method": {"name": "An attempt at harmonic phonons and their coupling to each spin's electrons by linear response in PBEsol, without spin–orbit coupling", "program": "dft", "known_error": "It leaves out magnons and disorder of the spins, and in our tests it gave 0.24 to 0.79 times the measured resistivities of seven magnets that are ordered at 300 K, and Fe's current a polarisation of 21%, against 77% measured in a film (arXiv:2412.20531)."}, "notes": ["It's in PBEsol since we don't run r²SCAN's linear response on magnets."], "caution": "The crystal's structure or ground state is in some doubt; see the notes after the results.", "values": {"resistivity_300K_microohm_cm": null}, "structure": {"cell": {"a": 8.469, "c": 6.169}, "sites": [["Sc", "4d", "1/3", "2/3", 0], ["Sc", "6g", 0.2489, 0, 0.25], ["Sb", "6g", 0.6017, 0, 0.25], ["S", "2b", 0, 0, 0]], "relaxed_in": "r²SCAN", "starting_structure": "a calculated one from the Open Quantum Materials Database"}, "ground_state": {"method": "r²SCAN", "program": "dft", "energy_above_hull_meV_per_atom": 4, "magnetic_order": "antiferromagnetic"}, "notes_on_the_results": {"notes": ["No value is given. PBEsol loses its moments, so the response would be of another state than the ground state's. Either state may be the real one.", "The remaining notes are on the crystal's structure and ground state.", "DFT often gives a metal weak moments that the real one lacks, so this one's may not be real."]}, "run_times": {"this_property": ["PBEsol single point, 2 runs (18 atoms): 20 s (36 k-points, spin-polarised) and 25 s (288 k-points) on 4 vCPUs (Intel Xeon).", "PBEsol single point (18 atoms, 288 k-points, spin-polarised): 25 s on 16 vCPUs (AMD EPYC).", "PBEsol relaxation (18 atoms, 150 k-points, 6 steps): 14 s on 16 vCPUs (Intel Xeon).", "Together these used 13 vCPU-minutes."]}}